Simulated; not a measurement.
{"property": "how strain changes a hop's barrier", "host": "wurtzite AlN", "formula": "AlN", "defect": "an interstitial Ni", "symbol": "Ni_i", "method": "Plane-wave PAW DFT, in a supercell of 160 sites with one k-point away from Γ, Gaussian smearing of 0.01 eV and no symmetry, at 0 K and without vibrations, dispersion or spin–orbit coupling. The starts are the lowest form and the highest saddle of the lowest path for long-range travel that a search with elastic bands had found in r²SCAN, without strain and with an older build. r²SCAN relaxed the atoms to 0.005 eV/Å without strain, and to 0.01 at each strain of the series. The saddle, to twice those forces, came from a minimum-mode search that tested its curvature and order once but not its ends, and was mostly followed by relaxations across that mode and our own Newton steps along it. HSE06 and PBEsol each moved the atoms again, without strain. Each method has its own lattice and elastic constants, and its cutoff's middle is 570 eV in r²SCAN, 510 eV in HSE06 and 510 eV in PBEsol. Each relaxed cell was searched for lower electronic states. A strained one starts from the unstrained structure and magnetic order, so another form may come lower under strain. Dipoles come from the stress less the perfect supercell's, averaged over the defect's own symmetry.", "known_error": "This kind missed its check against measurements. The main methods missed five measured migration volumes, all small, by 93% of their mean size on average. Only one was in a host with a gap, germanium, where r²SCAN has the right sign but over twice the size. No saddle's anisotropy was checked. A migration volume can depend on the supercell's size, mostly in oxides and Ge. In r²SCAN a larger supercell changed 13 of 77 migration volumes by over 10% and 0.5 Å³, with a median of 19% among those. Ten of them were among the 32 in oxides, and two among the five in Ge.", "definitions": "Strain and stress are positive in tension. The conventional cell's a lies along x and its b in the plane of x and y, and tensors are listed as xx, yy, zz, yz, xz and xy. The elastic dipole is minus the formation energy's slope in the strain, with the atoms' chemical potentials fixed. The relaxation volume is that energy's slope in the pressure, where 1 Å³ is 6.24 meV/GPa. It's the crystal's change of volume at a fixed number of sites. An atom's listed neighbours are only its nearest, and may leave out bonds that are over about a tenth longer. The barrier is the saddle's energy over the lowest form's, which needn't lie beside it, and leaves out the defect's formation. The migration dipole is the saddle's less the mean over the lowest form's orientations, and a positive migration volume means that pressure raises the barrier. Under biaxial strain the crystal is a film on the named plane with a free face, and under uniaxial stress a bar along the named direction with free sides, both by linear elasticity. Slopes are for the printed orientation under each equivalent plane or direction. The series takes at each sign the one that lowers the energy most, as if the defect could turn, and does so for the form and the saddle separately, so it gives the easiest copy of this hop, which needn't be enough for long-range travel. The barrier's slopes hold only while a strain splits the lowest form's orientations by less than kT.", "notes": ["This charge needn't be the stable one at a given Fermi level.", "Without strain, one such path runs only within one plane, or any equivalent one, and the search found none as low that spreads further."], "host_crystal": {"space_group": "P6_3mc", "a_b_c_Å": {"r²SCAN": [3.107, 3.107, 4.979], "HSE06": [3.105, 3.105, 4.968], "PBEsol": [3.113, 3.113, 4.982]}, "volume_per_atom_Å3": {"r²SCAN": 10.41, "HSE06": 10.37, "PBEsol": 10.45}, "bulk_modulus_GPa": {"r²SCAN": 210, "HSE06": 212, "PBEsol": 200}, "elastic_constants_in_r²SCAN_GPa": {"C11": 407, "C12": 137, "C13": 105, "C33": 383, "C44": 123, "C66": 135}, "band_gap_eV": {"r²SCAN": 4.91, "HSE06": 5.62, "PBEsol": 4.11}, "gap_under_pressure_meV_per_GPa": {"r²SCAN": 42.1, "HSE06": 43.7, "PBEsol": 41.2}}, "lowest_form": {"charge": 0, "net_spin_μB": 0, "structure_in_r²SCAN": {"point_group_within_0.1_Å": "3m", "in_words": "One Ni lies between the sites, with 3 N at 1.94 Å, 3 Al at 2.17 Å and 3 Al at 2.40 Å.", "nearest_atoms_Å": ["Ni 0.00 0.00 0.00", "N 0.00 1.90 0.38", "N 1.64 -0.95 0.38", "N -1.64 -0.95 0.38", "Al 1.65 0.95 1.03", "Al 0.00 -1.91 1.03", "Al -1.65 0.95 1.03", "Al 0.00 1.81 -1.57", "Al 1.57 -0.91 -1.57", "Al -1.57 -0.91 -1.57"]}, "Bader_charges_and_volumes_in_r²SCAN": "Ni -0.42 e and 11.8 Å³; the perfect host's Al +2.50 e and 3.7 Å³; the perfect host's N -2.50 e and 17.1 Å³", "elastic_dipole_eV": {"r²SCAN": [14.4, 14.4, 14.0, 0.0, 0.0, 0.0], "HSE06": [14.1, 14.1, 13.2, 0.0, 0.0, 0.0], "PBEsol": [13.4, 13.4, 13.4, 0.0, 0.0, 0.0]}, "relaxation_volume_Å3": {"r²SCAN": 10.9, "HSE06": 10.4, "PBEsol": 10.7}}, "saddle": {"charge": 0, "net_spin_μB": 0, "structure_in_r²SCAN": {"point_group_within_0.1_Å": "1", "in_words": "One Ni lies between the sites, with 1 N at 1.89 Å, 2 Al at 2.12 to 2.17 Å, 2 N at 2.14 to 2.25 Å, 2 Al at 2.32 to 2.36 Å, 1 Al at 2.52 Å and 1 Al at 2.69 Å. One N has 3 Al at 1.79 to 1.91 Å and 1 Ni at 1.89 Å, and lies 0.50 Å from a site of N, which in the perfect crystal has 4 neighbours at a mean 1.89 Å. The host's other largest moves are Al by 0.50 Å.", "nearest_atoms_Å": ["N 0.10 -0.68 0.65", "Ni -0.10 0.68 -0.65", "Al 0.11 -2.47 0.81", "Al 1.70 0.27 0.83", "Al -1.55 0.24 0.90", "Al 0.18 -0.67 -2.25", "N -1.48 2.11 0.16", "N -1.45 0.33 -2.41", "Al -1.47 2.16 -1.80", "Al 1.66 2.08 -1.78", "Al 0.11 2.98 0.75"]}, "Bader_charges_and_volumes_in_r²SCAN": "Ni -0.39 e and 12.4 Å³; N -2.25 e and 15.1 Å³", "elastic_dipole_eV": {"r²SCAN": [13.8, 16.6, 16.5, -2.0, -2.4, -1.4], "HSE06": [13.5, 16.6, 15.5, -1.6, -1.7, -1.1], "PBEsol": [13.2, 15.8, 15.0, -1.6, -2.5, -1.5]}, "relaxation_volume_Å3": {"r²SCAN": 12.0, "HSE06": 11.5, "PBEsol": 11.8}}, "hop": {"largest_moves_between_its_ends": "Ni by (-0.9, -1.7, -0.7) Å and Al by (0.2, 0.0, -0.8) Å", "barrier_eV": {"r²SCAN": 0.95, "HSE06": 0.93, "PBEsol": 0.95}, "migration_dipole_eV": {"r²SCAN": [-0.6, 2.2, 2.5, -2.0, -2.4, -1.4], "HSE06": [-0.6, 2.5, 2.3, -1.6, -1.7, -1.1], "PBEsol": [-0.2, 2.4, 1.7, -1.6, -2.5, -1.5]}, "migration_volume_Å3": {"r²SCAN": 1.1, "HSE06": 1.1, "PBEsol": 1.1}, "slopes_of_the_barrier": {"meV_per_%_of_biaxial_strain": {"(0 0 1)": {"r²SCAN": -2, "HSE06": -5, "PBEsol": -12}}, "meV_per_%_of_strain_under_uniaxial_stress": {"[1 0 0]": {"r²SCAN": 17, "HSE06": 18, "PBEsol": 13}, "[1 1 0]": {"r²SCAN": 6, "HSE06": 0, "PBEsol": 4}, "[0 1 0]": {"r²SCAN": -26, "HSE06": -24, "PBEsol": -30}}}, "classical_rates_with_an_assumed_prefactor_of_1e13_per_s": {"at_400_°C": {"log10_of_hops_per_s": {"r²SCAN": 5.9, "HSE06": 6.1, "PBEsol": 5.9}, "factor_at_1_GPa_of_pressure": {"r²SCAN": 0.89, "HSE06": 0.89, "PBEsol": 0.89}, "range_of_the_methods_in_decades": 0.2}, "at_1000_°C": {"log10_of_hops_per_s": {"r²SCAN": 9.2, "HSE06": 9.3, "PBEsol": 9.2}, "factor_at_1_GPa_of_pressure": {"r²SCAN": 0.94, "HSE06": 0.94, "PBEsol": 0.94}, "range_of_the_methods_in_decades": 0.1}}}, "agreement_of_the_methods": "Each of the defect's volumes and slopes has 3 methods. Of the 6 that aren't close to zero, they agree on every sign, and their range is a median 11% of the largest size.", "series_in_r²SCAN": {"hydrostatic_pressure": {"volume_change_%": [-1.5, 0.0, 1.5], "pressure_GPa": [3.24, 0.0, -3.05], "lowest_form": {"change_in_formation_energy_meV": [217, 0, -209], "mean_distance_from_Ni_to_its_3_nearest_N_Å": [1.931, 1.937, 1.943]}, "saddle": {"change_in_formation_energy_meV": [238, 0, -232], "mean_distance_from_Ni_to_its_1_nearest_N_Å": [1.885, 1.889, 1.892]}, "barrier_eV": [0.973, 0.952, 0.929]}, "biaxial_strain_on_(0 0 1)": {"strain_%": [-2.0, -1.0, 0.0, 1.0, 2.0], "stress_GPa": [-10.58, -5.08, 0.0, 4.68, 8.97], "volume_change_per_unit_strain": 1.45, "lowest_form": {"change_in_formation_energy_meV": [433, 213, 0, -207, -408], "mean_distance_from_Ni_to_its_3_nearest_N_Å": [1.914, 1.925, 1.937, 1.949, 1.961]}, "saddle": {"change_in_formation_energy_meV": [404, 207, 0, -217, -443], "mean_distance_from_Ni_to_its_1_nearest_N_Å": [1.877, 1.883, 1.889, 1.894, 1.898]}, "barrier_eV": [0.923, 0.946, 0.952, 0.942, 0.916]}, "uniaxial_stress_along_[1 0 0]_unless_another_is_named": {"strain_%": [-1.0, 0.0, 1.0], "stress_GPa": [-3.56, 0.0, 3.39], "volume_change_per_unit_strain": 0.52, "lowest_form": {"change_in_formation_energy_meV": [76, 0, -74], "mean_distance_from_Ni_to_its_3_nearest_N_Å": [1.933, 1.937, 1.941]}, "saddle": {"direction": ["[1 0 0]", null, "[0 1 0]"], "change_in_formation_energy_meV": [54, 0, -103], "mean_distance_from_Ni_to_its_1_nearest_N_Å": [1.892, 1.889, 1.898]}, "barrier_eV": [0.93, 0.952, 0.923]}}, "run_times": ["r²SCAN relaxation and search for lower states of the perfect supercell, in the DFT code (160 atoms): 79 s on 8 vCPUs (AMD EPYC).", "r²SCAN relaxation and search for lower states, in the DFT code (161 atoms): 172 s on 8 vCPUs (AMD EPYC).", "r²SCAN relaxations and searches for lower states under strain of the perfect supercell, in the DFT code, 4 runs (160 atoms): 119 to 241 s each on 8 vCPUs (AMD EPYC).", "r²SCAN relaxations and searches for lower states under strain, in the DFT code (161 atoms): 1,047 s on 8 vCPUs (AMD EPYC).", "r²SCAN saddle search and search for lower states, in the DFT code (161 atoms): 776 s on 8 vCPUs (AMD EPYC).", "r²SCAN saddle searches and searches for lower states under strain, in the DFT code (161 atoms): 1,768 s on 8 vCPUs (AMD EPYC).", "HSE06 relaxation and search for lower states of the perfect supercell, in the DFT code (160 atoms): 27 s on one H200.", "HSE06 relaxation and search for lower states, in the DFT code (161 atoms): 32 s on one H200.", "HSE06 saddle search and search for lower states, in the DFT code (161 atoms): 38 s on one H200.", "PBEsol relaxation and search for lower states of the perfect supercell, in the DFT code (160 atoms): 36 s on 8 vCPUs (AMD EPYC).", "PBEsol relaxation and search for lower states, in the DFT code (161 atoms): 115 s on 8 vCPUs (AMD EPYC).", "PBEsol saddle search and search for lower states, in the DFT code (161 atoms): 138 s on 8 vCPUs (AMD EPYC)."]}